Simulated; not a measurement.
{"formula": "YTaON2", "space_group": "Pnma", "property": "effective masses", "method": {"name": "r²SCAN without spin–orbit coupling or phonons, as the bare bands' conductivity masses, averaged over each edge's carriers at 300 K", "program": "The DFT code and BoltzTraP2 26.3.1", "known_error": "In our tests against HSE06 with spin–orbit coupling, r²SCAN's mean masses were 8% off for the electrons of 12 semiconductors and 13% off for the holes of nine, which were mostly too light."}, "notes": ["A carrier's mass is the harmonic mean over directions.", "The distance to the next band is the least at one k-point, among the states within 0.1 eV of the edge.", "Spin–orbit coupling on its heavy atoms can change the masses markedly.", "The remaining notes are on the crystal's structure and ground state.", "The gap in r²SCAN is typically 20 to 30% too narrow, by our tests.", "With spin–orbit coupling a gap in r²SCAN is usually too narrow, so it needn't be nearer the real one than the gap without."], "structure": {"cell": {"a": 5.697, "b": 7.809, "c": 5.507}, "sites": [["Y", "4c", 0.0545, 0.25, 0.4768], ["Ta", "4a", 0, 0, 0], ["O", "4c", 0.4642, 0.25, 0.6137], ["N", "8d", 0.2087, 0.5588, 0.7078]], "relaxed_in": "r²SCAN", "starting_structure": "a calculated one from the Open Quantum Materials Database"}, "values": {"electron_mass_mₑ": 0.39, "electron_masses_by_direction_mₑ": {"along a": 0.22, "along c": 0.45, "along b": 1.1}, "electron_density_of_states_mass_mₑ": 0.73, "effective_density_of_conduction_states_at_300_K_per_cm3": 1.6e+19, "conduction_bottom_at": "Γ", "distance_to_the_next_conduction_band_eV": 0.0, "hole_mass_mₑ": 0.4, "hole_masses_by_direction_mₑ": {"along a": 0.18, "along c": 0.55, "along b": 14}, "hole_density_of_states_mass_mₑ": 1.2, "effective_density_of_valence_states_at_300_K_per_cm3": 3.4e+19, "valence_top_at": "Γ", "distance_to_the_next_valence_band_eV": 0.0}, "ground_state": {"method": "r²SCAN", "program": "dft", "energy_above_hull_meV_per_atom": 51, "magnetic_order": "none"}, "notes_on_the_results": {"notes": ["Two bands meet at the conduction bottom, to within 5 meV.", "The remaining notes are on the crystal's structure and ground state.", "Another structure of this formula, one built by analogy with a form of LaTaON₂, in space group P1, lies 48 meV per atom below the crystal."]}, "run_times": {"this_property": ["r²SCAN single point with band energies, 6 runs (20 atoms, 36 k-points): from 10 s (bands at 50 k-points) to 18 s (bands at 320 k-points) on 16 vCPUs (Intel Xeon), summing to 92 s.", "BoltzTraP2, band interpolation and Boltzmann transport (20 atoms, 8 bands, 756 irreducible k-points): 20 s on 4 vCPUs (AMD EPYC).", "Together these used 26 vCPU-minutes."]}}